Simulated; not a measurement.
{"formula": "Ca3LaIr", "space_group": "C2/m", "property": "surface energy and work function", "of": {"face": "(0 0 1)", "termination": "Ca, with La at 0.70 Å beneath it as cut"}, "method": {"name": "r²SCAN on a slab", "program": "dft", "known_error": "In our r²SCAN tests, work functions were 0.2 eV too low on average and up to 0.7 (37 faces of 16 crystals), and five elements' mean surface energies within 21% of measurement; compounds' are untested."}, "notes": ["The surface stress is rough: in our test on one face of a metal, it went from 0.8 to 1.9 N/m with the mesh and the thickness.", "The cut breaks 3.5 Ca–Ir (3.25 Å), 3.5 Ca–La (3.57 Å) and 1.8 Ca–Ca (3.35 Å) bonds per nm², for the two new faces together.", "The slab is bare and stoichiometric. A learned potential (PET-OMat) chose its cut and starting positions, from which r²SCAN relaxed it. A reconstruction may have been missed, and no other thickness was tried.", "The values leave out spin–orbit coupling."], "structure": {"cell": {"a": 12.238, "b": 9.223, "c": 8.502, "beta": 133.49}, "sites": [["Ca", "4i", 0.0494, 0, 0.3587], ["Ca", "8j", 0.2458, 0.196, 0.1898], ["La", "4i", 0.452, 0, 0.7549], ["Ir", "4i", 0.2696, 0, 0.8827]], "relaxed_in": "r²SCAN", "starting_structure": "a calculated one from the Alexandria database", "slab": {"atoms": 30, "thickness_A": 18.5, "surface_cell": {"a": 7.66, "b": 7.66, "gamma": 106.0}}}, "values": {"surface_energy_J_per_m2": 0.43, "work_function_eV": 2.73, "tensile_surface_stress_averaged_over_directions_N_per_m": 0.8, "outer_atoms_move_out_from_slab_middle_A": {"Ca": 0.12}}, "ground_state": {"method": "r²SCAN", "program": "dft", "energy_above_hull_meV_per_atom": 14, "magnetic_order": "none"}, "run_times": {"this_property": ["The learned potential PET-OMat, first guess at the structure, which DFT may not use (10 atoms): 12 s on 4 vCPUs (AMD EPYC).", "The learned potential PET-OMat, screening and relaxations of candidate slabs, 3 runs (at most 112 atoms): from 45 s (1 face) to 4.8 min (15 faces) on 16 vCPUs (AMD EPYC), summing to 7.4 min.", "r²SCAN relaxation in a fixed cell, 3 runs (25 k-points, cell with vacuum): from 91 s (30 atoms, 5 steps) to 2.0 min (20 atoms, 7 steps) on 16 vCPUs (Intel Xeon), summing to 5.3 min.", "r²SCAN single point, 6 runs: from 41 s (10 atoms, 704 k-points) to 3.2 min (30 atoms, 64 k-points, cell with vacuum) on 16 vCPUs (Intel Xeon), summing to 9.0 min.", "Together these used 5.8 vCPU-hours.", "These runs were for 3 cuts of its faces together."]}}